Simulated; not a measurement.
{"formula": "Cu2ZnSnS4", "space_group": "I-4", "property": "point defect", "of": {"defect": "interstitial H"}, "method": {"name": "HSE06 supercell at one k-point, with the atoms held where r²SCAN left them after a search in PBEsol, and corrected for its size", "program": "VASP 6.6.1, with our DFT code for the band gap and the permittivities, and pydefect 0.10.1 for the correction", "known_error": "Hydrogen's levels were 0.09 eV from measured ones on average in eight semiconductors."}, "notes": ["VASP then ran HSE06 on three of the defect's structures and on the perfect cell, with the atoms held. Those are the states that were stable in r²SCAN or might become so, and the hybrid hasn't tested any other charge. The valence-band top is the perfect cell's highest level, moved by r²SCAN's step from its k-point to the true top, and the gap of 1.3 eV is HSE06's by our DFT code. These values leave out spin–orbit coupling, which hardly changes the ground state's gap.", "Only its likeliest places were calculated, so a lower one may have been missed. Only the nearest neighbours are listed, so longer bonds may be left out.", "The remaining notes are on the crystal's structure and ground state.", "r²SCAN puts Cu's and Ag's filled d levels too high, so such a compound's gap is typically 0.6 to 1.1 eV too narrow, and can close."], "caution": "Some of these results are doubtful; see the notes after them.", "values": {"host_band_gap_eV": 1.31, "stable_charges": null, "transition_levels": [{"charges": "+1/-1", "above_valence_band_eV": null, "below_conduction_band_eV": null}]}, "structure": {"cell": {"a": 5.414, "c": 10.823}, "sites": [["Cu", "2a", 0, 0, 0], ["Cu", "2c", 0, 0.5, 0.25], ["Zn", "2b", 0, 0, 0.5], ["Sn", "2d", 0, 0.5, 0.75], ["S", "8g", 0.2422, 0.2642, 0.3791]], "relaxed_in": "r²SCAN", "starting_structure": "a measured one from the Crystallography Open Database"}, "ground_state": {"method": "r²SCAN", "program": "our DFT code", "energy_above_hull_meV_per_atom": 2, "magnetic_order": "none"}, "notes_on_the_results": {"notes": ["Charges from +1 to −1 were calculated, in a supercell of 48 atoms whose images lie 10.1 Å apart. There, at one mean-value k-point, away from Γ, VASP relaxed eleven defect structures with PBEsol, and then, with r²SCAN, the best at each charge that the defect held. A relaxation stops, often at its first step in the second functional, once it is predicted to gain under 4 meV more in the first or 8 meV in the second, and that gain is counted. One that runs out of steps may have up to 50 meV left. The size correction (after Kumagai and Oba) uses a static permittivity of 10.8 to 11.3 by axis, from our DFT code's perturbation theory with r²SCAN. That functional gives this crystal a direct gap of only 0.48 eV, so the permittivity is a rough one, from a coarse k-mesh that avoids the points of high symmetry.", "As the Fermi level rises through the gap, the defect's charge seems to go from +1 to −1. (+1/−1) isn't settled: at a charge of 0, the search for a trapped electron found only one that has at most a quarter of its orbital on any one atom, and whose depth this method can't give. Whatever that state's energy, the charges +1 and −1 cross 1.11 eV above the valence-band top and 0.20 eV below the conduction-band bottom, so the donor level is at least that deep. The charge of −1 may not be stable at all, since the state at a charge of 0 may lie lower.", "Counting from the valence-band top, the study from r²SCAN's energies, in the same gap, has (+1/−1) unsettled at 1.10 eV.", "At a charge of +1, it has 1 S at 1.41 Å, and one Cu atom has moved 0.7 Å away from it. At a charge of −1, it has 1 Sn at 1.78 Å.", "These further numbers aren't settled. By HSE06's own states, at +1, 0 and −1, (+1/0) lies 0.13 eV inside the conduction band."]}, "run_times": {"this_property": ["Our DFT code, HSE06 single point with band energies (8 atoms, 5×5×5 k-mesh, bands at 1 k-point): 61 s on 16 vCPUs (AMD EPYC).", "Our DFT code, r²SCAN single point with band energies (8 atoms, 128 k-points, bands at 4 k-points): 10 s on 4 vCPUs (AMD EPYC).", "Our DFT code, r²SCAN DFPT permittivity and Born charges with their ground state (8 atoms, 4×4×4 k-mesh): 4.4 min on 4 vCPUs (AMD EPYC).", "Our DFT code, r²SCAN DFPT Γ-point phonons with their ground state (8 atoms, 4×4×4 k-mesh): 4.3 min on 16 vCPUs (AMD EPYC).", "pydefect, finite-size charge corrections, 16 runs: 1 to 3 s each on 4 vCPUs, summing to 39 s.", "Its runs, timed or not, include those on the perfect crystal, and the semilocal search for the defect's structures."]}}